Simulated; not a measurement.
{"formula": "AgAuTe4", "space_group": "P2/c", "property": "relaxed structure and ground state", "method": {"name": "LAK", "program": "VASP 6.6.1", "in_general": "The crystal is relaxed with density functional theory in VASP, a plane-wave PAW code, using LAK, a meta-GGA functional, with spin. DFT starts from a learned potential's guess (PET-MAD or PET-OMat) where that lies near the starting structure, and from the starting structure too where the guess goes far. A few collinear magnetic orders are tried wherever a moment survives, and the relaxation keeps the starting symmetry unless such an order lowers it. All this is at 0 K, for perfectly ordered crystals, without zero-point energy, spin–orbit coupling, a Hubbard U or long-range dispersion forces. VASP gives the energies, forces and stresses, and our own optimiser moves the atoms and the cell, with the stress corrected for the finite cutoff.", "caveats": ["Spin–orbit coupling, which is left out, may narrow or close this gap. In our tests on 257 tellurides, pooled over methods from PBE and r²SCAN to hybrids and G₀W₀, it took 0.2 eV off the gap in the median, and up to 0.6."]}, "values": {"volume_Å3_per_atom": 32.93, "density_g_per_cm3": 6.85, "formation_energy_eV_per_atom": -0.104, "band_gap_eV": 0.11, "least_direct_gap_eV": 0.69, "magnetic_order": "none"}, "structure": {"cell": {"a": 9.273, "b": 4.921, "c": 10.402, "beta": 123.65}, "sites": [["Ag", "2e", 0, 0.036, 0.25], ["Au", "2b", 0.5, 0.5, 0], ["Te", "4g", 0.211, 0.4508, 0.2073], ["Te", "4g", 0.3045, 0.1339, 0.0403]], "relaxed_in": "LAK", "starting_structure": "a measured one from the Crystallography Open Database", "before_relaxation": {"space_group": "P2/c", "cell": {"a": 8.864, "b": 4.478, "c": 10.178, "beta": 124.44}, "sites": [["Ag", "2e", 0, 0.0182, 0.25], ["Au", "2b", 0.5, 0.5, 0], ["Te", "4g", 0.2014, 0.4722, 0.2011], ["Te", "4g", 0.3089, 0.0955, 0.0455]]}}, "measured": ["Measured at an unlisted temperature: a = 8.864 Å, b = 4.478 Å, c = 10.178 Å and β = 124.44° (TMPM. Tschermaks Mineralogische und Petrographische Mitteilungen 33, 203, 1984; COD 1509207). The relaxed volume is 18.6% larger. In the measured cell, the relaxed fractional coordinates put every atom within 0.18 Å of its measured place."], "notes_on_the_results": {"notes": ["Relaxed AgAuTe₄: space group P2/c, 12 atoms in the primitive cell, 32.93 Å³ per atom, 6.85 g/cm³", "Neighbours: Ag has 6 Te (2 at 2.89, 2 at 3.03 and 2 at 3.64 Å) [AgTe₆ octahedron, uneven bonds, angles 68 to 112°]. Au has 4 Te (2 at 2.73 and 2 at 2.75 Å) [AuTe₄ square, angles 85 to 95°]. Te1 has 1 Au at 2.73 Å, 1 Te at 2.81 Å and 2 Ag at 3.03 and 3.64 Å. Te2 has 1 Au at 2.75 Å, 1 Te at 2.81 Å and 1 Ag at 2.89 Å.", "Formation energy: −0.104 eV per atom, from fcc Ag (space group Fm-3m), fcc Au (space group Fm-3m) and trigonal Te (space group P3_121).", "Magnetism: no moments survive from a start with parallel spins.", "Band gap (LAK): 0.11 eV, indirect, from a point near k = (0.07, 0.5, 0.4) to the zone-boundary point k = (0, 0.5, 0). The least direct gap is 0.69 eV, at a point near k = (0.02, 0.5, 0.13). Spin–orbit coupling, which is left out, may narrow or close this gap. In our tests on 257 tellurides, pooled over methods from PBE and r²SCAN to hybrids and G₀W₀, it took 0.2 eV off the gap in the median, and up to 0.6. Here k is in the reciprocal axes of the conventional cell."]}, "run_times": {"this_calculation": ["VASP, LAK single point (12 atoms, 16 k-points, spin-polarised, light settings): 3.2 min on 4 vCPUs (AMD EPYC).", "VASP, LAK single point, 2 runs (12 atoms): 2.2 min (54 k-points) and 3.6 min (72 k-points) on 16 vCPUs.", "The learned potential PET-OMat, finite-difference Hessian to precondition DFT's relaxation, 2 runs (12 atoms): 11 s each on 4 vCPUs (AMD EPYC).", "VASP, LAK relaxation, 2 runs (12 atoms, 32 k-points): 4.9 min (3 steps) and 8.2 min (6 steps) on 16 vCPUs.", "VASP, LAK single point with band energies (12 atoms, 54 k-points, bands at 197 k-points): 13 min on 16 vCPUs (AMD EPYC).", "Together these used 8.8 vCPU-hours."]}}